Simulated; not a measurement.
{"formula": "Zr4C2S", "space_group": "R-3m", "property": "electric field gradients and quadrupole couplings", "method": {"name": "r²SCAN", "program": "dft", "known_error": "In our tests on 74 crystals, none a known magnet or with a U, 83 quadrupole couplings lay typically 10% from the measured ones, but small ones can be far off, and in four salts with nearly degenerate d orbitals Fe's Mössbauer splittings were mostly 1.6 to 3 times too large."}, "notes": ["The gradients are for atoms at rest. Vzz is the tensor's principal value of largest size. A coupling is the size of eQVzz/h, for the isotope's tabulated quadrupole moment Q (Stone, IAEA, INDC(NDS)-0833, 2021). A site's number counts its element's sites in the structure's order.", "The gradients are those of the magnetic state, whose order, uneven filling of the orbitals or slight distortion can give a site a gradient or an asymmetry that the structure's symmetry forbids. Where it makes a site's atoms differ, the largest is given. An NQR line leaves out the hyperfine field of that order, which would split it."], "caution": "Some of these results are doubtful; see the notes after them.", "values": {"sites": {"Zr1": {"Vzz_1e21_V_per_m2": 0.77, "asymmetry": 0.0, "isotope": "91Zr", "quadrupole_coupling_size_MHz": 3.26, "highest_NQR_line_MHz": 0.979}, "Zr2": {"Vzz_1e21_V_per_m2": 2.06, "asymmetry": 0.0, "isotope": "91Zr", "quadrupole_coupling_size_MHz": 8.76, "highest_NQR_line_MHz": 2.63}, "C": {"Vzz_1e21_V_per_m2": 0.17, "asymmetry": 0.0}, "S": {"Vzz_1e21_V_per_m2": 2.22, "asymmetry": 0.0, "Vzz_axis": "along c", "isotope": "33S", "quadrupole_coupling_size_MHz": 3.73, "highest_NQR_line_MHz": 1.86}}}, "structure": {"cell": {"a": 3.397, "c": 34.382}, "sites": [["Zr", "6c", 0, 0, 0.1257], ["Zr", "6c", 0, 0, 0.2798], ["C", "6c", 0, 0, 0.4217], ["S", "3a", 0, 0, 0]], "relaxed_in": "r²SCAN", "starting_structure": "a calculated one from the Alexandria database"}, "ground_state": {"method": "r²SCAN", "program": "dft", "energy_above_hull_meV_per_atom": 42, "magnetic_order": "ferromagnetic", "kind_of_order_is_decided_in_this_method": false}, "notes_on_the_results": {"notes": ["By Löwdin's projections, S's p orbital along the axis of Vzz holds 1.55 electrons, and the two across it 1.60 each on average. These counts move charge from anions to cations, so they compare only between sites with like neighbours, and to about 0.03 electron. In our tests an imbalance of under 0.2 electron followed the gradient poorly.", "At Zr1, Zr2 and C, a coarser mesh of k-points may change the gradient by up to a quarter, or by 0.04 × 10²¹ V/m² where it is small.", "The remaining notes are on the crystal's structure and ground state.", "The magnetic order is undecided, since a rougher run with opposed spins, which are slight within the atomic spheres, ended near or below parallel spins and wasn't followed up. DFT often gives a metal weak moments that the real one lacks, so this one's may not be real."]}, "run_times": {"this_property": ["r²SCAN single point with electric field gradients, 2 runs (7 atoms, spin-polarised): 24 s (2,000 k-points) and 33 s (3,456 k-points) on 16 vCPUs (AMD EPYC).", "r²SCAN single point (7 atoms, 1,024 k-points, spin-polarised): 27 s on 16 vCPUs (AMD EPYC).", "Together these used 22 vCPU-minutes."]}}